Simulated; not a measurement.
{"material": "Si₀.₃₁₂₅Ge₀.₆₈₇₅/Si₀.₁₂₅Ge₀.₈₇₅ on Ge(110)", "family": "junctions of silicon, germanium and tin", "design": {"substrate": "Ge", "face": "110", "first": "Si0.3125Ge0.6875", "second": "Si0.125Ge0.875"}, "junction": "Si₀.₃₁₂₅Ge₀.₆₈₇₅/Si₀.₁₂₅Ge₀.₈₇₅ on Ge(110)", "substrate": "Ge", "face": "110", "method": "VASP. Each layer is strained to the substrate's lattice and relaxed in r²SCAN+rVV10. Its band edges are HSE06's, plus the shift that spin–orbit coupling gives the valence edge in r²SCAN. A superlattice of the two, relaxed in r²SCAN, lines them up. An alloy's conduction edge is the centre of its lowest unfolded valley. Its valence edge comes from the centre of its cell's three top levels, split again by the standard three-band formula, with its parents' calculated splitting under this strain and the cell's own strength of spin–orbit coupling.", "check_against_measurements": {"summary": "Against 19 measured junctions on (001), the barrier for holes missed by 0.10 eV on average, which passed narrowly. Most were measured by only one laboratory each, 17 have pure silicon as one side, and only three differ in tin, by up to 10%. The four barriers for electrons all join silicon to alloys with at most 35% germanium, so those in germanium-rich or tin alloys are unchecked, as are junctions of germanium with its tin alloys, the (110) face and the gaps.", "properties": {"barrier for holes": {"bar": "met", "least_change_taken_as_resolved": "0.2 eV"}, "barrier for electrons": {"bar": "missed, with only four measured junctions against the six needed, though those were 0.05 eV off on average", "least_change_taken_as_resolved": "0.2 eV"}}}, "limits": "The atoms are at rest and the interfaces abrupt. Each layer is taken as coherent and uniform, whether or not it could be grown so. This method's gaps are mostly too small, by up to about 0.3 eV in cubic III–V compounds, 0.5 in cubic II–VI ones and 0.9 in ZnO, so it can close a narrow gap that is really open. Against the centre of the top levels in cells of 256 atoms, in r²SCAN without spin–orbit coupling, an alloy's valence edge was mostly within 0.04 eV, but up to 0.12 too low in alloys of very unlike anions, whose highest, partly localised level lay up to 0.18 above it. The small cell also mixes the valleys, so the conduction edge can lie 0.3 eV above the cell's lowest level, and is then uncertain by about 0.1.", "definition": "A barrier is the step in energy that a carrier meets in passing from the first layer into the second, as the mean of the superlattice's two interfaces. For electrons it is the second layer's conduction edge less the first's, and for holes the first layer's valence edge less the second's.", "barriers_eV": {"HSE06": {"electrons": -0.005, "holes": -0.09}, "HSE06 with spin–orbit coupling": {"electrons": -0.005, "holes": -0.121}}, "alignment_as_calculated": "of type I, with both carriers in the second layer, though its smaller barrier is near enough to zero for the method's error to change the type", "first_layer": {"material": "Si0.3125Ge0.6875", "cell": "one special quasirandom structure of 32 atoms", "unstrained_a_by_Vegards_law_A": 5.582, "mean_strain_in_plane_percent": 1.22, "strain_along_growth_axis_percent": -0.68, "mean_tensile_stress_in_plane_GPa": 2.5, "mean_bond_lengths_A": {"Ge–Ge": 2.456, "Si–Ge": 2.418, "Si–Si": 2.376}, "band_gap_eV": {"HSE06": 0.933, "HSE06 with spin–orbit coupling": 0.893}, "HSE06_valleys_above_conduction_edge_eV": {"L": [0.0, 0.0, 0.2, 0.21], "Δ": [0.01, 0.02, 0.05], "X": [0.13, 0.13, 0.1], "Γ": [0.62]}, "splitting_of_top_two_valence_bands_from_its_parents_under_this_strain_eV": 0.113, "small_cells_own_highest_level_above_the_valence_edge_eV": 0.014, "structure_before_relaxing": {"cell_A": [[7.99, 0.0, 0.0], [0.0, 11.3, 0.0], [0.0, 0.0, 7.837]], "symbols": ["Si", "Si", "Ge", "Ge", "Ge", "Ge", "Ge", "Si", "Si", "Ge", "Si", "Si", "Ge", "Ge", "Ge", "Ge", "Si", "Ge", "Ge", "Ge", "Ge", "Ge", "Ge", "Ge", "Ge", "Ge", "Si", "Ge", "Ge", "Ge", "Si", "Si"], "positions_A": [[0.0, 0.0, 0.98], [0.0, 1.412, 2.939], [1.998, 2.825, 2.939], [1.998, 4.238, 0.98], [0.0, 0.0, 4.898], [0.0, 1.412, 6.857], [1.998, 2.825, 6.857], [1.998, 4.238, 4.898], [0.0, 5.65, 0.98], [0.0, 7.062, 2.939], [1.998, 8.475, 2.939], [1.998, 9.888, 0.98], [0.0, 5.65, 4.898], [0.0, 7.062, 6.857], [1.998, 8.475, 6.857], [1.998, 9.888, 4.898], [3.995, 0.0, 0.98], [3.995, 1.412, 2.939], [5.993, 2.825, 2.939], [5.993, 4.238, 0.98], [3.995, 0.0, 4.898], [3.995, 1.412, 6.857], [5.993, 2.825, 6.857], [5.993, 4.238, 4.898], [3.995, 5.65, 0.98], [3.995, 7.062, 2.939], [5.993, 8.475, 2.939], [5.993, 9.888, 0.98], [3.995, 5.65, 4.898], [3.995, 7.062, 6.857], [5.993, 8.475, 6.857], [5.993, 9.888, 4.898]]}, "structure_after_relaxing": {"cell_A": [[7.99, 0.0, 0.0], [0.0, 11.3, 0.0], [0.0, 0.0, 7.841]], "symbols": ["Si", "Si", "Ge", "Ge", "Ge", "Ge", "Ge", "Si", "Si", "Ge", "Si", "Si", "Ge", "Ge", "Ge", "Ge", "Si", "Ge", "Ge", "Ge", "Ge", "Ge", "Ge", "Ge", "Ge", "Ge", "Si", "Ge", "Ge", "Ge", "Si", "Si"], "positions_A": [[0.026, -0.017, 1.009], [0.001, 1.383, 2.918], [1.966, 2.806, 2.959], [1.967, 4.274, 0.985], [-0.031, -0.026, 4.87], [0.006, 1.38, 6.883], [1.993, 2.831, 6.842], [1.993, 4.237, 4.895], [-0.007, 5.671, 0.985], [0.003, 7.104, 2.914], [1.993, 8.497, 2.905], [1.994, 9.921, 1.011], [0.027, 5.644, 4.895], [-0.025, 7.081, 6.886], [1.989, 8.501, 6.899], [1.989, 9.871, 4.871], [3.969, -0.038, 0.986], [3.994, 1.39, 2.914], [6.024, 2.781, 2.923], [6.026, 4.268, 0.99], [4.025, -0.048, 4.897], [3.989, 1.384, 6.889], [5.997, 2.805, 6.878], [5.997, 4.229, 4.891], [4.004, 5.664, 0.988], [3.992, 7.128, 2.939], [5.997, 8.491, 2.957], [5.996, 9.901, 0.985], [3.968, 5.639, 4.889], [4.019, 7.102, 6.858], [6.001, 8.496, 6.844], [6.001, 9.849, 4.896]]}}, "second_layer": {"material": "Si0.125Ge0.875", "cell": "one special quasirandom structure of 32 atoms", "unstrained_a_by_Vegards_law_A": 5.623, "mean_strain_in_plane_percent": 0.48, "strain_along_growth_axis_percent": -0.28, "mean_tensile_stress_in_plane_GPa": 0.9, "mean_bond_lengths_A": {"Ge–Ge": 2.45, "Si–Ge": 2.412, "Si–Si": 2.372}, "band_gap_eV": {"HSE06": 0.837, "HSE06 with spin–orbit coupling": 0.767}, "HSE06_valleys_above_conduction_edge_eV": {"L": [0.02, 0.0, 0.09, 0.09], "Δ": [0.16, 0.16, 0.18], "X": [0.32, 0.29, 0.28], "Γ": [0.31]}, "splitting_of_top_two_valence_bands_from_its_parents_under_this_strain_eV": 0.04, "small_cells_own_highest_level_above_the_valence_edge_eV": 0.006, "structure_before_relaxing": {"cell_A": [[7.99, 0.0, 0.0], [0.0, 11.3, 0.0], [0.0, 0.0, 7.929]], "symbols": ["Si", "Si", "Ge", "Ge", "Ge", "Ge", "Ge", "Si", "Ge", "Ge", "Ge", "Ge", "Ge", "Ge", "Ge", "Si", "Ge", "Ge", "Ge", "Ge", "Ge", "Ge", "Ge", "Ge", "Ge", "Ge", "Ge", "Ge", "Ge", "Ge", "Ge", "Ge"], "positions_A": [[0.0, 0.0, 0.991], [0.0, 1.412, 2.973], [1.998, 2.825, 2.973], [1.998, 4.238, 0.991], [0.0, 0.0, 4.956], [0.0, 1.412, 6.938], [1.998, 2.825, 6.938], [1.998, 4.238, 4.956], [0.0, 5.65, 0.991], [0.0, 7.062, 2.973], [1.998, 8.475, 2.973], [1.998, 9.888, 0.991], [0.0, 5.65, 4.956], [0.0, 7.062, 6.938], [1.998, 8.475, 6.938], [1.998, 9.888, 4.956], [3.995, 0.0, 0.991], [3.995, 1.412, 2.973], [5.993, 2.825, 2.973], [5.993, 4.238, 0.991], [3.995, 0.0, 4.956], [3.995, 1.412, 6.938], [5.993, 2.825, 6.938], [5.993, 4.238, 4.956], [3.995, 5.65, 0.991], [3.995, 7.062, 2.973], [5.993, 8.475, 2.973], [5.993, 9.888, 0.991], [3.995, 5.65, 4.956], [3.995, 7.062, 6.938], [5.993, 8.475, 6.938], [5.993, 9.888, 4.956]]}, "structure_after_relaxing": {"cell_A": [[7.99, 0.0, 0.0], [0.0, 11.3, 0.0], [0.0, 0.0, 7.93]], "symbols": ["Si", "Si", "Ge", "Ge", "Ge", "Ge", "Ge", "Si", "Ge", "Ge", "Ge", "Ge", "Ge", "Ge", "Ge", "Si", "Ge", "Ge", "Ge", "Ge", "Ge", "Ge", "Ge", "Ge", "Ge", "Ge", "Ge", "Ge", "Ge", "Ge", "Ge", "Ge"], "positions_A": [[0.005, 0.026, 1.017], [0.008, 1.393, 2.956], [1.965, 2.816, 2.996], [1.993, 4.234, 0.995], [0.028, -0.003, 4.929], [0.009, 1.393, 6.957], [1.991, 2.84, 6.915], [1.989, 4.227, 4.951], [0.005, 5.654, 0.991], [0.009, 7.066, 2.982], [1.994, 8.502, 2.997], [1.966, 9.92, 0.996], [0.028, 5.624, 4.956], [0.009, 7.066, 6.93], [1.989, 8.508, 6.917], [1.993, 9.896, 4.952], [3.99, 0.004, 0.992], [3.986, 1.416, 2.982], [6.024, 2.786, 2.974], [5.997, 4.233, 0.995], [3.967, -0.025, 4.956], [3.985, 1.416, 6.931], [5.997, 2.809, 6.938], [6.002, 4.227, 4.952], [3.99, 5.648, 0.995], [3.986, 7.071, 2.978], [5.997, 8.472, 2.975], [6.024, 9.919, 0.996], [3.968, 5.618, 4.952], [3.986, 7.072, 6.934], [6.002, 8.478, 6.939], [5.997, 9.896, 4.953]]}}, "superlattice_before_relaxing": {"cell_A": [[7.99, 0.0, 0.0], [0.0, 11.3, 0.0], [0.0, 0.0, 31.541]], "symbols": ["Si", "Si", "Ge", "Ge", "Ge", "Ge", "Ge", "Si", "Si", "Ge", "Si", "Si", "Ge", "Ge", "Ge", "Ge", "Si", "Ge", "Ge", "Ge", "Ge", "Ge", "Ge", "Ge", "Ge", "Ge", "Si", "Ge", "Ge", "Ge", "Si", "Si", "Si", "Si", "Ge", "Ge", "Ge", "Ge", "Ge", "Si", "Si", "Ge", "Si", "Si", "Ge", "Ge", "Ge", "Ge", "Si", "Ge", "Ge", "Ge", "Ge", "Ge", "Ge", "Ge", "Ge", "Ge", "Si", "Ge", "Ge", "Ge", "Si", "Si", "Si", "Si", "Ge", "Ge", "Ge", "Ge", "Ge", "Si", "Ge", "Ge", "Ge", "Ge", "Ge", "Ge", "Ge", "Si", "Ge", "Ge", "Ge", "Ge", "Ge", "Ge", "Ge", "Ge", "Ge", "Ge", "Ge", "Ge", "Ge", "Ge", "Ge", "Ge", "Si", "Si", "Ge", "Ge", "Ge", "Ge", "Ge", "Si", "Ge", "Ge", "Ge", "Ge", "Ge", "Ge", "Ge", "Si", "Ge", "Ge", "Ge", "Ge", "Ge", "Ge", "Ge", "Ge", "Ge", "Ge", "Ge", "Ge", "Ge", "Ge", "Ge", "Ge"], "positions_A": [[0.026, 11.283, 1.009], [0.001, 1.383, 2.918], [1.966, 2.806, 2.959], [1.967, 4.274, 0.985], [7.96, 11.274, 4.87], [0.006, 1.38, 6.883], [1.993, 2.831, 6.842], [1.993, 4.237, 4.895], [7.983, 5.671, 0.985], [0.003, 7.104, 2.914], [1.993, 8.497, 2.905], [1.994, 9.921, 1.011], [0.027, 5.644, 4.895], [7.966, 7.081, 6.886], [1.989, 8.501, 6.899], [1.989, 9.871, 4.871], [3.969, 11.262, 0.986], [3.994, 1.39, 2.914], [6.024, 2.781, 2.923], [6.026, 4.268, 0.99], [4.025, 11.252, 4.897], [3.989, 1.384, 6.889], [5.997, 2.805, 6.878], [5.997, 4.229, 4.891], [4.004, 5.664, 0.988], [3.992, 7.128, 2.939], [5.997, 8.491, 2.957], [5.996, 9.901, 0.985], [3.968, 5.639, 4.889], [4.019, 7.102, 6.858], [6.001, 8.496, 6.844], [6.001, 9.849, 4.896], [0.026, 11.283, 8.85], [0.001, 1.383, 10.759], [1.966, 2.806, 10.799], [1.967, 4.274, 8.825], [7.96, 11.274, 12.711], [0.006, 1.38, 14.724], [1.993, 2.831, 14.682], [1.993, 4.237, 12.735], [7.983, 5.671, 8.825], [0.003, 7.104, 10.754], [1.993, 8.497, 10.745], [1.994, 9.921, 8.852], [0.027, 5.644, 12.736], [7.966, 7.081, 14.726], [1.989, 8.501, 14.739], [1.989, 9.871, 12.712], [3.969, 11.262, 8.827], [3.994, 1.39, 10.754], [6.024, 2.781, 10.764], [6.026, 4.268, 8.83], [4.025, 11.252, 12.738], [3.989, 1.384, 14.73], [5.997, 2.805, 14.719], [5.997, 4.229, 12.732], [4.004, 5.664, 8.829], [3.992, 7.128, 10.78], [5.997, 8.491, 10.798], [5.996, 9.901, 8.826], [3.968, 5.639, 12.73], [4.019, 7.102, 14.699], [6.001, 8.496, 14.684], [6.001, 9.849, 12.737], [0.005, 0.026, 16.698], [0.008, 1.393, 18.637], [1.965, 2.816, 18.677], [1.993, 4.234, 16.676], [0.028, 11.297, 20.61], [0.009, 1.393, 22.638], [1.991, 2.84, 22.596], [1.989, 4.227, 20.632], [0.005, 5.654, 16.673], [0.009, 7.066, 18.664], [1.994, 8.502, 18.678], [1.966, 9.92, 16.677], [0.028, 5.624, 20.637], [0.009, 7.066, 22.612], [1.989, 8.508, 22.598], [1.993, 9.896, 20.634], [3.99, 0.004, 16.673], [3.986, 1.416, 18.663], [6.024, 2.786, 18.655], [5.997, 4.233, 16.677], [3.967, 11.275, 20.637], [3.985, 1.416, 22.612], [5.997, 2.809, 22.619], [6.002, 4.227, 20.633], [3.99, 5.648, 16.677], [3.986, 7.071, 18.659], [5.997, 8.472, 18.656], [6.024, 9.919, 16.678], [3.968, 5.618, 20.633], [3.986, 7.072, 22.616], [6.002, 8.478, 22.62], [5.997, 9.896, 20.634], [0.005, 0.026, 24.628], [0.008, 1.393, 26.567], [1.965, 2.816, 26.607], [1.993, 4.234, 24.606], [0.028, 11.297, 28.54], [0.009, 1.393, 30.568], [1.991, 2.84, 30.526], [1.989, 4.227, 28.562], [0.005, 5.654, 24.603], [0.009, 7.066, 26.594], [1.994, 8.502, 26.608], [1.966, 9.92, 24.607], [0.028, 5.624, 28.567], [0.009, 7.066, 30.542], [1.989, 8.508, 30.528], [1.993, 9.896, 28.564], [3.99, 0.004, 24.603], [3.986, 1.416, 26.593], [6.024, 2.786, 26.585], [5.997, 4.233, 24.607], [3.967, 11.275, 28.567], [3.985, 1.416, 30.542], [5.997, 2.809, 30.549], [6.002, 4.227, 28.563], [3.99, 5.648, 24.607], [3.986, 7.071, 26.589], [5.997, 8.472, 26.586], [6.024, 9.919, 24.608], [3.968, 5.618, 28.563], [3.986, 7.072, 30.546], [6.002, 8.478, 30.55], [5.997, 9.896, 28.564]]}, "superlattice_after_relaxing": {"cell_A": [[7.99, 0.0, 0.0], [0.0, 11.3, 0.0], [0.0, 0.0, 31.541]], "symbols": ["Si", "Si", "Ge", "Ge", "Ge", "Ge", "Ge", "Si", "Si", "Ge", "Si", "Si", "Ge", "Ge", "Ge", "Ge", "Si", "Ge", "Ge", "Ge", "Ge", "Ge", "Ge", "Ge", "Ge", "Ge", "Si", "Ge", "Ge", "Ge", "Si", "Si", "Si", "Si", "Ge", "Ge", "Ge", "Ge", "Ge", "Si", "Si", "Ge", "Si", "Si", "Ge", "Ge", "Ge", "Ge", "Si", "Ge", "Ge", "Ge", "Ge", "Ge", "Ge", "Ge", "Ge", "Ge", "Si", "Ge", "Ge", "Ge", "Si", "Si", "Si", "Si", "Ge", "Ge", "Ge", "Ge", "Ge", "Si", "Ge", "Ge", "Ge", "Ge", "Ge", "Ge", "Ge", "Si", "Ge", "Ge", "Ge", "Ge", "Ge", "Ge", "Ge", "Ge", "Ge", "Ge", "Ge", "Ge", "Ge", "Ge", "Ge", "Ge", "Si", "Si", "Ge", "Ge", "Ge", "Ge", "Ge", "Si", "Ge", "Ge", "Ge", "Ge", "Ge", "Ge", "Ge", "Si", "Ge", "Ge", "Ge", "Ge", "Ge", "Ge", "Ge", "Ge", "Ge", "Ge", "Ge", "Ge", "Ge", "Ge", "Ge", "Ge"], "positions_A": [[0.032, 11.289, 1.003], [0.001, 1.387, 2.911], [1.965, 2.806, 2.96], [1.965, 4.271, 0.989], [7.958, 11.277, 4.863], [0.006, 1.383, 6.878], [1.993, 2.835, 6.836], [1.992, 4.242, 4.89], [7.992, 5.67, 0.98], [0.002, 7.109, 2.904], [1.993, 8.499, 2.891], [1.994, 9.921, 0.999], [0.028, 5.649, 4.886], [7.965, 7.085, 6.877], [1.989, 8.505, 6.887], [1.989, 9.875, 4.858], [3.963, 11.267, 0.985], [3.994, 1.396, 2.908], [6.026, 2.788, 2.906], [6.027, 4.272, 0.964], [4.027, 11.254, 4.888], [3.989, 1.388, 6.879], [5.997, 2.809, 6.867], [5.998, 4.233, 4.878], [3.995, 5.662, 0.978], [3.992, 7.133, 2.928], [5.997, 8.495, 2.97], [5.996, 9.923, 1.024], [3.967, 5.643, 4.88], [4.019, 7.106, 6.853], [6.001, 8.499, 6.844], [6.001, 9.85, 4.903], [0.027, 11.287, 8.846], [0.002, 1.384, 10.757], [1.965, 2.809, 10.795], [1.965, 4.278, 8.82], [7.958, 11.275, 12.712], [-0.002, 1.389, 14.724], [1.992, 2.83, 14.67], [1.991, 4.244, 12.73], [7.983, 5.675, 8.813], [0.005, 7.112, 10.736], [1.993, 8.504, 10.729], [1.994, 9.926, 8.838], [0.027, 5.649, 12.713], [7.959, 7.087, 14.693], [1.988, 8.479, 14.708], [1.99, 9.873, 12.698], [3.968, 11.265, 8.814], [3.994, 1.393, 10.738], [6.025, 2.782, 10.758], [6.027, 4.27, 8.823], [4.027, 11.252, 12.716], [3.997, 1.41, 14.683], [5.998, 2.821, 14.708], [6.0, 4.24, 12.72], [4.004, 5.667, 8.825], [3.991, 7.134, 10.776], [5.997, 8.494, 10.785], [5.996, 9.906, 8.82], [3.968, 5.643, 12.729], [4.025, 7.094, 14.711], [6.001, 8.5, 14.663], [6.0, 9.85, 12.719], [-0.001, 0.02, 16.707], [0.008, 1.386, 18.644], [1.964, 2.815, 18.676], [1.993, 4.239, 16.673], [0.03, 11.294, 20.617], [0.009, 1.387, 22.646], [1.991, 2.836, 22.602], [1.989, 4.22, 20.637], [-0.005, 5.657, 16.677], [0.011, 7.062, 18.672], [1.993, 8.503, 18.691], [1.965, 9.922, 16.69], [0.029, 5.619, 20.646], [0.01, 7.062, 22.62], [1.989, 8.506, 22.61], [1.992, 9.892, 20.647], [3.996, -0.003, 16.674], [3.986, 1.409, 18.667], [6.025, 2.777, 18.672], [5.997, 4.228, 16.702], [3.965, 11.271, 20.644], [3.985, 1.411, 22.622], [5.998, 2.804, 22.629], [6.002, 4.222, 20.644], [3.999, 5.65, 16.689], [3.984, 7.069, 18.671], [5.997, 8.468, 18.643], [6.026, 9.897, 16.638], [3.966, 5.613, 20.641], [3.986, 7.069, 22.621], [6.002, 8.477, 22.618], [5.998, 9.895, 20.626], [0.005, 0.022, 24.635], [0.008, 1.391, 26.568], [1.964, 2.812, 26.612], [1.994, 4.231, 24.612], [0.03, 11.297, 28.538], [0.016, 1.381, 30.57], [1.992, 2.84, 30.539], [1.991, 4.218, 28.568], [0.005, 5.653, 24.614], [0.009, 7.059, 26.612], [1.994, 8.497, 26.625], [1.965, 9.915, 24.622], [0.03, 5.619, 28.59], [0.017, 7.059, 30.574], [1.989, 8.532, 30.56], [1.991, 9.894, 28.577], [3.99, -0.0, 24.617], [3.987, 1.412, 26.608], [6.025, 2.784, 26.591], [5.997, 4.23, 24.614], [3.965, 11.275, 28.587], [3.978, 1.388, 30.59], [5.997, 2.793, 30.56], [6.0, 4.216, 28.574], [3.991, 5.646, 24.611], [3.987, 7.067, 26.594], [5.997, 8.469, 26.6], [6.025, 9.914, 24.614], [3.965, 5.613, 28.565], [3.979, 7.081, 30.534], [6.002, 8.474, 30.571], [6.0, 9.895, 28.581]]}, "run_times": ["r²SCAN+rVV10 relaxation of a strained layer in VASP, 2 runs (32 atoms): 2,198 to 2,362 s each on 16 vCPUs (AMD EPYC, Intel Xeon).", "r²SCAN and HSE06 levels of a strained layer in VASP, 2 runs (32 atoms): 2,675 to 4,660 s each on 16 vCPUs (AMD EPYC).", "r²SCAN levels of a strained layer, without and with spin–orbit coupling, in VASP, 2 runs (32 atoms): 837 to 1,088 s each on 16 vCPUs (AMD EPYC).", "r²SCAN relaxation of the superlattice in VASP (128 atoms): 1,805 s on 60 vCPUs (AMD EPYC)."]}